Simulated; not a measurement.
{"formula": "Ni3Cu3Zn2B", "space_group": "P-62m", "property": "electric field gradients and quadrupole couplings", "method": {"name": "r²SCAN", "program": "our DFT code", "known_error": "In our tests on 74 crystals, 83 quadrupole couplings of various elements lay typically 10% from the measured ones, and within 25% four times in five, though small ones can be far off."}, "notes": ["The gradients are for atoms at rest. Vzz is the tensor's principal value of largest size. A coupling is the size of eQVzz/h, for the isotope's tabulated quadrupole moment Q (Stone, IAEA, INDC(NDS)-0833, 2021).", "The gradient at Ni is less sure than the known error says. In our repeats of gradients over 0.3 × 10²¹ V/m² that passed our other checks, our DFT code's and VASP's sizes differed by over a quarter at 17 of 48 sites of Ni and 12 of 44 of Ir, against 4% of all others."], "caution": "Some of these results are doubtful; see the notes after them.", "structure": {"cell": {"a": 6.463, "c": 2.698}, "sites": [["Ni", "3f", 0.2354, 0, 0], ["Cu", "3g", 0.6227, 0, 0.5], ["Zn", "2c", "1/3", "2/3", 0], ["B", "1b", 0, 0, 0.5]], "relaxed_in": "r²SCAN", "starting_structure": "a calculated one from the Alexandria database"}, "values": {"sites": {"Ni": {"Vzz_1e21_V_per_m2": -2.45, "asymmetry": 0.42, "isotope": "61Ni", "quadrupole_coupling_size_MHz": 9.61, "highest_NQR_line_MHz": 4.95}, "Cu": {"Vzz_1e21_V_per_m2": 1.7, "asymmetry": 0.02, "Vzz_axis": "at right angles to c", "isotope": "63Cu", "quadrupole_coupling_size_MHz": 9.07, "highest_NQR_line_MHz": 4.53}, "Zn": {"Vzz_1e21_V_per_m2": 4.03, "asymmetry": 0.0, "isotope": "67Zn", "quadrupole_coupling_size_MHz": 11.9, "highest_NQR_line_MHz": 3.56}, "B": {"Vzz_1e21_V_per_m2": -0.21, "asymmetry": 0.0, "isotope": "11B", "quadrupole_coupling_size_MHz": 0.202, "highest_NQR_line_MHz": 0.101}}}, "ground_state": {"method": "r²SCAN", "program": "our DFT code", "energy_above_hull_meV_per_atom": 50, "magnetic_order": "none"}, "notes_on_the_results": {"notes": ["Among the atoms of Cu, Vzz lies along 3 different directions.", "By Löwdin's projections, Cu's d orbitals hold 9.78 electrons, and dxy + dx²−y² − (dxz + dyz)/2 − dz² is −0.01, with z along the axis of Vzz. These counts move charge from anions to cations, so they compare only between sites with like neighbours, and to about 0.03 electron. A positive imbalance makes Vzz more positive, but uneven p orbitals, which aren't counted, often outweigh it.", "At Ni, Zn and B, a coarser mesh of k-points may change the gradient by up to a quarter, or by 0.04 × 10²¹ V/m² where it is small."]}, "run_times": {"this_property": ["Our DFT code, r²SCAN single point with electric field gradients (9 atoms, 5,070 k-points): 28 s on 16 vCPUs (AMD EPYC).", "Our DFT code, r²SCAN single point with electric field gradients (9 atoms, 2,300 k-points): 54 s on 4 vCPUs (AMD EPYC).", "Our DFT code, r²SCAN single point (9 atoms, 1,152 k-points): 44 s on 4 vCPUs (AMD EPYC).", "Together these used 14 vCPU-minutes."]}}